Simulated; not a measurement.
{"formula": "BaLaIr", "space_group": "P-3m1", "property": "relaxed structure and formation energy", "method": {"name": "r²SCAN+rVV10", "program": "our DFT code", "known_error": "On layered crystals in our tests, it missed measured formation enthalpies by 0.08 eV per atom and volumes by 1.9% on average. Its competing phases and elements may have used any of our builds. Put on one zero, their energies agreed within 0.13 meV per atom in nine of ten, but about one magnetic run in fifty ended in another state."}, "notes": ["A learned potential took the relaxation's first steps, and DFT finished it. No distortion of lower symmetry was looked for, except any that an order of spins or orbitals brings, so the crystal may be unstable against one.", "The values with spin–orbit coupling rest on a further run, with no atom moved. All the others leave it out. In our tests on six compounds, our DFT code and VASP differed by 0.01 eV per atom on average in the coupling's effect on the formation energy.", "The hull is built from a list of measured and predicted phases of these elements, in the same method. Most of those were relaxed by a learned potential and then loosely by DFT, which in a few left the potential's cell as it was.", "In our tests the cohesive energies of 22 transition metals missed by 0.4 eV per atom on average, and a compound carries its elements' errors in proportion.", "The states at the Fermi level are averaged over about 0.1 eV.", "The formation energy is relative to bcc Ba, double hcp La and fcc Ir.", "Our list of phases has no other structure of this formula, so none was compared."], "caution": "Some of these results are doubtful; see the notes after them.", "values": {"formation_energy_eV_per_atom": -0.448, "energy_above_hull_meV_per_atom": 60, "cohesive_energy_eV_per_atom": 5.13, "band_gap_eV": 0.0, "states_at_fermi_level_per_eV_per_atom": 0.63, "unenhanced_sommerfeld_coefficient_mJ_per_K2_per_mol_of_atoms": 1.49, "density_g_per_cm3": 6.74, "volume_Å3_per_atom": 38.49, "magnetic_order": "none", "formation_energy_with_spin_orbit_eV_per_atom": -0.417, "band_gap_with_spin_orbit_eV": 0.0, "states_at_fermi_level_with_spin_orbit_per_eV_per_atom": 0.62, "dimensions_of_bonding": 2, "is_polar": false, "nearest_neighbours_Å": {"La–Ir": 2.8, "Ba–Ir": 3.28}, "neighbours": {"Ba": "3 Ir at 3.28 Å", "La": "4 Ir (3 at 2.80 and 1 at 3.22 Å) and 3 La at 3.56 Å", "Ir": "4 La (3 at 2.80 and 1 at 3.22 Å) and 3 Ba at 3.28 Å"}, "shortest_distances_of_other_pairs_Å": {"Ba–La": 3.84}, "lowest_mixture_of_other_formulas": [{"formula": "Ba6Ir", "space_group": "Pnma", "share_of_atoms": 0.389, "formation_energy_eV_per_atom": -0.159, "structure_is_from": "Alexandria"}, {"formula": "La4Ir3", "space_group": "I-43d", "share_of_atoms": 0.389, "formation_energy_eV_per_atom": -0.721, "structure_is_by_analogy": true}, {"formula": "LaIr", "space_group": "P6_3/mmc", "share_of_atoms": 0.222, "formation_energy_eV_per_atom": -0.748, "structure_is_from": "Alexandria"}], "energy_above_that_mixture_meV_per_atom": 60}, "structure": {"cell": {"a": 4.621, "c": 12.49}, "sites": [["Ba", "2c", 0, 0, 0.1837], ["La", "2d", "1/3", "2/3", 0.4054], ["Ir", "2d", "1/3", "2/3", 0.6631]], "relaxed_in": "r²SCAN+rVV10", "before_relaxation": {"source": "a calculated one from the Alexandria database", "space_group": "P-3m1", "cell": {"a": 4.682, "c": 12.598}, "sites": [["Ba", "2c", 0, 0, 0.1846], ["La", "2d", "1/3", "2/3", 0.407], ["Ir", "2d", "1/3", "2/3", 0.6618]]}}, "notes_on_the_results": {"notes": ["The strongest bonds, judged by their lengths, form layers, and the shortest contact between those is Ba–Ba at 4.59 Å.", "No lower state came from starting with parallel spins.", "The Ba–Ba contact of 4.59 Å isn't counted as a bond, but is at most 5% longer than the bonds in Ba metal, so the crystal's bonding may well be three-dimensional after all."]}, "run_times": {"relaxation_and_ground_state": ["The learned potential PET-MAD, first guess at the structure, which DFT may not use (6 atoms): 12 s on 4 vCPUs (Intel Xeon).", "Our DFT code, r²SCAN+rVV10 single point, 4 runs (6 atoms): from 9 s (144 k-points, light settings) to 16 s (144 k-points, spin-polarised, light settings) on 4 vCPUs (AMD EPYC), summing to 55 s.", "Our DFT code, r²SCAN+rVV10 relaxation, 3 runs (6 atoms): from 7 s (192 k-points, 2 steps) to 13 s (432 k-points, 4 steps) on 16 vCPUs (AMD EPYC), summing to 32 s.", "Our DFT code, r²SCAN+rVV10 single point with band energies (6 atoms, 243 k-points, bands at 111 k-points): 10 s on 16 vCPUs (AMD EPYC).", "Our DFT code, r²SCAN+rVV10 single point with density of states (6 atoms, 144 k-points, 1,152-point k-mesh for the density of states): 12 s on 16 vCPUs (AMD EPYC).", "Our DFT code, r²SCAN+rVV10+SOC single point with density of states (6 atoms, 144 k-points, 1,152-point k-mesh for the density of states): 29 s on 16 vCPUs (AMD EPYC).", "Together these used 27 vCPU-minutes."]}}